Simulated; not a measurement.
{"formula": "La2Cu7Al", "space_group": "P-4m2", "property": "relaxed structure and formation energy", "method": {"name": "r²SCAN", "program": "dft", "known_error": "On alloys and other crystals with few anions or none in our tests, it missed measured formation enthalpies by 0.05 eV per atom and volumes by 1.5% on average. Its competing phases and elements may have used any of our builds. Put on one zero, their energies agreed within 0.13 meV per atom in nine of ten, but about one magnetic run in fifty ended in another state."}, "notes": ["A learned potential took the relaxation's first steps, and DFT finished it. No distortion of lower symmetry was looked for, except any that an order of spins or orbitals brings, so the crystal may be unstable against one.", "The hull is built from a list of measured and predicted phases of these elements, in the same method. Most of those were relaxed by a learned potential and then loosely by DFT, which in a few left the potential's cell as it was.", "In our tests the cohesive energies of 22 transition metals missed by 0.4 eV per atom on average, and a compound carries its elements' errors in proportion.", "The states at the Fermi level are averaged over about 0.1 eV.", "A label such as Cu1 counts that element's sites, in the structure's order.", "The formation energy is relative to double hcp La, fcc Cu and fcc Al.", "Our list of phases has no other structure of this formula, so none was compared."], "structure": {"cell": {"a": 4.141, "c": 10.135}, "sites": [["La", "2g", 0, 0.5, 0.2431], ["Cu", "1a", 0, 0, 0], ["Cu", "1b", 0.5, 0.5, 0], ["Cu", "1c", 0.5, 0.5, 0.5], ["Cu", "2g", 0, 0.5, 0.6329], ["Cu", "2g", 0, 0.5, 0.8747], ["Al", "1d", 0, 0, 0.5]], "relaxed_in": "r²SCAN", "before_relaxation": {"source": "a calculated one from the Alexandria database", "space_group": "P-4m2", "cell": {"a": 4.14, "c": 10.35}, "sites": [["La", "2g", 0, 0.5, 0.2409], ["Cu", "1a", 0, 0, 0], ["Cu", "1b", 0.5, 0.5, 0], ["Cu", "1c", 0.5, 0.5, 0.5], ["Cu", "2g", 0, 0.5, 0.6352], ["Cu", "2g", 0, 0.5, 0.872], ["Al", "1d", 0, 0, 0.5]]}}, "values": {"formation_energy_eV_per_atom": -0.167, "energy_above_hull_meV_per_atom": 65, "cohesive_energy_eV_per_atom": 4.04, "band_gap_eV": 0.0, "states_at_fermi_level_per_eV_per_atom": 0.5, "unenhanced_sommerfeld_coefficient_mJ_per_K2_per_mol_of_atoms": 1.18, "density_g_per_cm3": 7.16, "volume_Å3_per_atom": 17.38, "magnetic_order": "none", "dimensions_of_bonding": 3, "is_polar": false, "nearest_neighbours_Å": {"Cu–Cu": 2.43, "Cu–Al": 2.47, "La–Cu": 3.16}, "neighbours": {"La": "14 Cu at 3.16 to 3.33 Å and 2 Al at 3.33 Å", "Cu1 and Cu2": "8 Cu (4 at 2.43 and 4 at 2.93 Å) and 4 La at 3.22 Å [distorted cuboctahedron]", "Cu3": "4 Cu at 2.47 Å, 4 Al at 2.93 Å and 4 La at 3.33 Å [distorted cuboctahedron]", "Cu4": "3 Cu (1 at 2.45 and 2 at 2.47 Å), 2 Al at 2.47 Å and 4 La at 3.19 Å", "Cu5": "5 Cu (4 at 2.43 and 1 at 2.45 Å) and 4 La at 3.16 Å", "Al": "8 Cu (4 at 2.47 and 4 at 2.93 Å) and 4 La at 3.33 Å [distorted cuboctahedron]"}, "lowest_mixture_of_other_formulas": [{"formula": "LaCu4Al", "space_group": "Cmmm", "share_of_atoms": 0.6, "formation_energy_eV_per_atom": -0.276, "structure_is_from": "the Materials Project"}, {"formula": "LaCu2", "space_group": "P6/mmm", "share_of_atoms": 0.2, "formation_energy_eV_per_atom": -0.195, "structure_is_from": "the Materials Project"}, {"formula": "LaCu5", "space_group": "P6/mmm", "share_of_atoms": 0.2, "formation_energy_eV_per_atom": -0.137, "structure_is_from": "the Materials Project"}], "energy_above_that_mixture_meV_per_atom": 65}, "notes_on_the_results": {"notes": ["No lower state came from starting with parallel or opposed spins."]}, "run_times": {"relaxation_and_ground_state": ["The learned potential PET-MAD, first guess at the structure, which DFT may not use (10 atoms): 13 s on 4 vCPUs (Intel Xeon).", "r²SCAN single point, 10 runs: from 9 s (10 atoms, 196 k-points, light settings) to 54 s (20 atoms, 98 k-points, spin-polarised, light settings) on 4 vCPUs (AMD EPYC), summing to 3.9 min.", "r²SCAN single point, 2 runs (20 atoms, 108 k-points, spin-polarised, light settings): 26 to 28 s each on 16 vCPUs (AMD EPYC).", "r²SCAN relaxation (10 atoms, 256 k-points, 5 steps): 14 s on 16 vCPUs (AMD EPYC).", "r²SCAN single point with band energies (10 atoms, 256 k-points, bands at 126 k-points): 18 s on 16 vCPUs (AMD EPYC).", "Together these used 39 vCPU-minutes."]}}